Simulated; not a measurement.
{"formula": "Nd3SnN", "space_group": "Pm-3m", "property": "optical response and colour of a metal", "method": {"name": "r²SCAN+rVV10", "program": "our DFT code", "known_error": "In our tests on 21 metals, its reflectance near 633 nm missed the measured one by 4 percentage points in the median, but by 19 to 28 in copper, TiN and AuAl₂, and in an earlier test by 38 in VN."}, "notes": ["The spectrum is that of independent particles, without local fields or spin–orbit coupling. The free electrons' damping isn't calculated, but taken as 0.1 eV. The transitions between bands are smeared by 0.1 eV, and their lifetimes, which would smooth peaks and dips, are left out.", "A reflectance is a flat surface's at normal incidence, and the colour is that of its mirror reflection in daylight. They and ε are means over polarisations. The film is free-standing and has that mean ε, and the sunlight is AM1.5G. The sphere is far smaller than the wavelength, and a value for a range is a mean over photon energy. The dip is the lowest clear local minimum from 390 to 750 nm, and its place is only rough.", "The 4f electrons of Nd are held in the core, so every transition from or to them is missing.", "The lowest plasmon is taken as the first energy at which ε₁ rises through zero with an ε₂ under 2, or under 5 if that zero is sharp. The strongest peak of energy loss can lie far higher.", "The remaining notes are on the crystal's structure and ground state.", "Nd is calculated as trivalent, with its 4f electrons held in the core, so their moment and levels are left out. Its PAW file is pslibrary's, regenerated with an added f projector that was set by agreement with VASP.", "The ground state's values with spin–orbit coupling are our DFT code's without it, plus the changes that VASP finds in r²SCAN, since our DFT code can't add it with our PAW files that hold 4f electrons in the core."], "structure": {"cell": {"a": 4.982}, "sites": [["Nd", "3c", 0, 0.5, 0.5], ["Sn", "1a", 0, 0, 0], ["N", "1b", 0.5, 0.5, 0.5]], "relaxed_in": "r²SCAN+rVV10", "starting_structure": "a calculated one from the Materials Project"}, "values": {"unscreened_plasma_energy_of_free_electrons_eV": 4.15, "lowest_plasmon_eV": 6.56, "interband_onset_eV": null, "reflectance_percent": {"450 nm": 44, "550 nm": 43, "633 nm": 44, "650 nm": 43}, "permittivity_at_633_nm": {"ε1": 3.9, "ε2": 14}, "dip_in_reflectance": {"wavelength_nm": 500, "reflectance_percent": 41}, "interband_ε2": {"0.5 eV": 2.2, "0.75 eV": 1.0, "1 eV": 16, "1.25 eV": 30, "1.5 eV": 21, "2 eV": 15, "3 eV": 13, "5 eV": 9.8}, "colour_CIELAB": {"L*": 72, "a*": 3, "b*": -1, "C*": 3}, "sunlight_absorbed_by_an_opaque_piece_percent": 50, "daylight_through_a_10_nm_film_percent": 33, "absorption_of_a_small_sphere_in_water_um2_per_um3": {"400 to 700 nm": 17, "700 to 1350 nm": 6.4}, "mean_interband_ε2_from_800_to_2500_nm": 15}, "ground_state": {"method": "r²SCAN+rVV10", "program": "our DFT code", "energy_above_hull_meV_per_atom": 0, "magnetic_order_without_4f_moments": "none"}, "notes_on_the_results": {"notes": ["The mean ε₁ first rises through zero at 0.78 eV, but with an ε₂ of 5.4 that is too damped to count as a plasmon. The lowest zero that is sharp, or has little loss, is the plasmon at 6.56 eV.", "Up to 8 eV, the mean ε₂ of the transitions between bands has local peaks of 30 at 1.3 eV and 10 at 4.8 eV. It is already over 1 at 0.3 eV, the lowest energy that is looked at, so no onset is given. But it falls under 1 higher up. Counting only energies below 5 eV, it stays there longest from 0.54 eV, and that stretch ends at 0.75 eV. A clear window, in which it stays under 1 just above the plasmon, is looked for only where the plasmon lies under 5 eV.", "Between 0.5 and 5 eV, a small sphere of it in water absorbs with its most prominent peak at 3.73 eV, where its cross-section for each volume is 48 μm² per μm³ and ε is −0.51 + 7.1i. The sphere's plasmon needs ε₁ near −3.5 and a small ε₂."]}, "run_times": {"this_property": ["Our DFT code, r²SCAN+rVV10 single point with independent-particle optics (5 atoms, 500 k-points, 50 empty bands): 64 s on 4 vCPUs (AMD EPYC)."]}}